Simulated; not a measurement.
{"formula": "BaCaAl4O8", "space_group": "Imm2", "property": "second-order optical susceptibility", "method": {"name": "r²SCAN perturbation theory to third order, for the electrons at low frequency with the ions held", "program": "The DFT code for the response for the crystal's structure, with our own scripts for the figures over directions", "known_error": "In our tests on 17 crystals with gaps over 1.5 eV in r²SCAN, a main entry was typically 15% from the one measured with infrared light and at worst 3 times it, in NaNO₂, and small entries were far rougher."}, "notes": ["The response has local fields but no excitons, and keeps r²SCAN's own gap, which is about 5.4 eV on its k-mesh, though a mesh can miss the band edges.", "d is half of χ⁽²⁾, in Voigt's notation with x, y and z along a, b and c. Symmetry, and Kleinman's at low frequency, gives the entries that aren't listed, and all change sign in the inverted crystal.", "A powder's d is Kurtz and Perry's root mean square over orientations, which ignores phase matching. The largest d is a size, without its sign.", "Miller's ratio is the powder's d over the cube of the mean linear susceptibility.", "The remaining notes are on the crystal's structure and ground state.", "The gap in r²SCAN is typically 20 to 30% too narrow, by our tests."], "values": {"powder_d_pm_per_V": 0.43, "largest_d_with_pump_and_harmonic_polarised_alike_pm_per_V": 0.53, "light_polarised_for_that_d": "along c", "d_pm_per_V": {"d33": -0.53, "d32": 0.48, "d31": 0.42}, "refractive_indices_for_light_polarised": {"along a": 1.705, "along b": 1.722, "along c": 1.706}, "miller_ratio_pm_per_V": 0.06}, "structure": {"cell": {"a": 8.147, "b": 9.03, "c": 5}, "sites": [["Ba", "2a", 0, 0, 0], ["Ca", "2b", 0, 0.5, 0.4321], ["Al", "8e", 0.2047, 0.333, 0.9572], ["O", "4c", 0.2046, 0, 0.5592], ["O", "4d", 0, 0.3304, 0.0639], ["O", "8e", 0.2077, 0.3253, 0.6048]], "relaxed_in": "r²SCAN", "starting_structure": "a calculated one, made by putting other elements into a structure from the Materials Project or the Crystallography Open Database and relaxing it with the learned potential PET-OMat"}, "ground_state": {"method": "r²SCAN", "program": "dft", "energy_above_hull_meV_per_atom": 0, "magnetic_order": "none"}, "notes_on_the_results": {"notes": ["The structure was relaxed with older ones."]}, "run_times": {"this_property": ["r²SCAN DFPT Raman tensors and χ⁽²⁾ with their ground state (14 atoms, 3×3×3 k-mesh, further k-points of its own for the field's response): 37 s on 16 vCPUs (Intel Xeon)."]}}